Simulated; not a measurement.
{"formula": "Ca2MgMoO6", "space_group": "P2_1/c", "property": "lattice thermal conductivity", "of": {"temperature_K": 300}, "method": {"name": "the phonons' Boltzmann equation with three-phonon, four-phonon and isotope scattering, and wave-like tunnelling between branches, on forces from r²SCAN", "program": "The DFT code, phono3py 4.13 and FourPhonon 1.3, with our own scripts for the force constants", "known_error": "In our test of r²SCAN near 300 K on 44 crystals that are bonded in three dimensions, it lay typically 13% above single crystals' measured values and 50% above polycrystals', and one in ten was off by a factor of 2."}, "notes": ["The crystal is taken as perfectly ordered, and any mixing of its elements on one kind of site, as in a solid solution, would usually lower the conductivity, and greatly if their masses differ widely.", "The conductivity is a mean over directions, for the perfect lattice as it is at 0 K, whether or not that survives to this temperature.", "The force constants were fitted to the forces in 70 randomly displaced supercells, with Born charges found by perturbation theory with r²SCAN.", "The strongest bonds set the cubic forces' share, which says little of a loosely held atom.", "The carriers' medians are weighted by the heat that each mode carries, and that of the free path needn't be the product of the other two. These medians follow whichever modes still carry the heat, so more scattering can raise them.", "Branches are counted from the lowest at each wavevector.", "The phonons' mesh has 315 wavevectors, and a listed mode's share of the heat is that of all its equivalent wavevectors together. The modes nearest Γ also stand for the longer waves that the mesh misses, so their shares, and those of the lowest frequencies, depend on the mesh.", "Tunnelling between branches is in the conductivity, and is left out of the shares of the heat and of the medians.", "An element's sites are numbered in the order in which the structure lists them.", "Wavevectors q are in the reciprocal axes of the conventional cell.", "The remaining notes are on the crystal's structure and ground state.", "The gap in r²SCAN is typically 20 to 30% too narrow, by our tests."], "values": {"conductivity_W_per_m_K": 4.9, "conductivity_by_axis_W_per_m_K": {"a": 4.9, "b": 4.5, "c": 5.1}, "principal_conductivities_W_per_m_K": [4.5, 4.9, 5.5], "isotopically_pure_conductivity_W_per_m_K": 5.0, "conductivity_in_100_nm_grains_W_per_m_K": 3.6, "conductivity_by_axis_within_one_100_nm_grain_W_per_m_K": {"a": 3.6, "b": 3.4, "c": 3.8}, "frequency_below_which_heat_is_carried_in_100_nm_grains_cm-1": {"50%": 90, "90%": 281}, "percent_of_heat_by_the_lowest_three_branches_in_100_nm_grains": 65, "lattice_thermal_diffusivity_mm2_per_s": 1.8, "isochoric_heat_capacity_MJ_per_m3_K": 2.77, "heat_carriers": {"median_free_path_nm": 33, "median_speed_km_per_s": 3.8, "median_lifetime_ps": 7.5, "percent_of_heat_capacity_that_carries_half_the_heat": 0.52}, "frequency_below_which_heat_is_carried_cm-1": {"50%": 78, "90%": 212}, "percent_of_heat_by_frequency_cm-1": {"0 to 50": 19, "50 to 100": 50, "100 to 150": 13, "150 to 200": 6, "200 to 250": 3, "250 to 300": 2, "300 to 350": 2, "over 350": 5}, "percent_of_heat_by_branch": {"1": 23, "2": 26, "3": 25, "4": 3, "5": 3, "6": 1, "7 to 60": 18}, "modes_that_carry_the_most_heat": [{"branch": 3, "at": "q = (1/9, 0, 0)", "equivalent_wavevectors": 2, "frequency_cm-1": 66, "speed_km_per_s": 7.6, "lifetime_ps": 16, "percent_of_heat": 4.1}, {"branch": 3, "at": "q = (1/9, 0, −1/5)", "equivalent_wavevectors": 2, "frequency_cm-1": 60, "speed_km_per_s": 7.4, "lifetime_ps": 16, "percent_of_heat": 3.7}, {"branch": 3, "at": "q = (0, 1/7, 1/5)", "equivalent_wavevectors": 4, "frequency_cm-1": 95, "speed_km_per_s": 7.2, "lifetime_ps": 7.9, "percent_of_heat": 3.4}, {"branch": 3, "at": "q = (0, 1/7, 0)", "equivalent_wavevectors": 2, "frequency_cm-1": 63, "speed_km_per_s": 6.9, "lifetime_ps": 12, "percent_of_heat": 3.1}, {"branch": 3, "at": "q = (1/9, 1/7, 0)", "equivalent_wavevectors": 4, "frequency_cm-1": 90, "speed_km_per_s": 6.8, "lifetime_ps": 7.6, "percent_of_heat": 2.9}, {"branch": 2, "at": "q = (0, 1/7, 0)", "equivalent_wavevectors": 2, "frequency_cm-1": 42, "speed_km_per_s": 4.8, "lifetime_ps": 22, "percent_of_heat": 2.6}, {"branch": 3, "at": "q = (0, 0, 1/5)", "equivalent_wavevectors": 2, "frequency_cm-1": 68, "speed_km_per_s": 7.5, "lifetime_ps": 9.8, "percent_of_heat": 2.6}, {"branch": 3, "at": "q = (1/9, 1/7, −1/5)", "equivalent_wavevectors": 4, "frequency_cm-1": 87, "speed_km_per_s": 6.9, "lifetime_ps": 6.2, "percent_of_heat": 2.4}], "heat_capacity_weighted_anharmonic_linewidth_percent_of_frequency": 2.3, "cubic_forces_at_classical_thermal_displacements_percent_of_harmonic": 15, "four_phonon_percent_of_heat_carrying_phonons_scattering": 9, "tunnelling_percent_of_conductivity": 12}, "structure": {"cell": {"a": 5.39, "b": 5.551, "c": 9.378, "beta": 124.97}, "sites": [["Ca", "4e", 0.236, 0.0523, 0.7479], ["Mg", "2a", 0, 0, 0], ["Mo", "2d", 0.5, 0, 0.5], ["O", "4e", 0.1698, 0.195, 0.4563], ["O", "4e", 0.2592, 0.716, 0.4511], ["O", "4e", 0.348, 0.0272, 0.2595]], "relaxed_in": "r²SCAN", "starting_structure": "a calculated one from the Alexandria database"}, "ground_state": {"method": "r²SCAN", "program": "dft", "energy_above_hull_meV_per_atom": 0, "magnetic_order": "none"}, "notes_on_the_results": {"notes": ["The direction of the lowest principal value lies along b.", "The conductivity would be 9% higher without four-phonon scattering, and unchanged in the relaxation-time approximation.", "Our own correction for the longest sound waves, which phono3py's mesh samples poorly, gives 17% of the conductivity.", "The grains' walls are taken to scatter every phonon. The conductivity in grains includes 0.57 W/(m K) of tunnelling, which was calculated again with the walls' scattering added to the modes' widths. The values by axis within one grain include tunnelling.", "Tunnelling isn't calculated again for the mean values without four-phonon scattering and with one isotope of each element, but is held at 0.57 W/(m K).", "By the fitted force constants, the lowest optical mode at Γ is 107 cm⁻¹, moving the atoms mostly along a, with 46% of its kinetic energy on Mo, 30% on Ca and 22% on O (12% on O1); and the lowest mode of the waves that double the cell, at q = (0, 0, 1/2), is 84 cm⁻¹, moving the atoms mostly along a, with 37% of its kinetic energy on Mo, 30% on O (12% on O1 and 12% on O2) and 27% on Ca. A mode can be low because its atoms are heavy, so these shares needn't show which atom is held most loosely.", "A separate calculation of its harmonic spectrum, by frozen waves, found no imaginary mode at its own wavevectors."]}, "run_times": {"this_property": ["Drawing of randomly displaced supercells: 2 s on 4 vCPUs (AMD EPYC).", "r²SCAN single point, 68 runs: from 6 s (80 atoms, 4 k-points) to 21 s (100 atoms, 2×2×2 k-mesh) on 16 vCPUs (AMD EPYC), summing to 14 min.", "r²SCAN single point, 6 runs (60 atoms, 6 k-points): 15 to 23 s each on 4 vCPUs (AMD EPYC), summing to 1.9 min.", "r²SCAN DFPT permittivity and Born charges with their ground state (20 atoms, 36 k-points, further k-points of its own for the field's response): 18 s on 16 vCPUs (AMD EPYC).", "phono3py and FourPhonon, phonon Boltzmann transport with three-phonon scattering and randomly sampled four-phonon processes, after a fit of force constants to given forces (20 atoms, 315 three-phonon q-points): 4.5 min on 16 vCPUs (AMD EPYC).", "Together these used 5.2 vCPU-hours."]}}